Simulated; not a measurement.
{"formula": "Li2S5O16", "space_group": "C2/c", "property": "effective masses", "method": {"name": "r²SCAN without spin–orbit coupling or phonons, as the bare bands' conductivity masses, averaged over each edge's carriers at 300 K", "program": "The DFT code and BoltzTraP2 26.3.1", "known_error": "We have no test on bands as narrow as its holes', whose masses depend strongly on the functional, and whose real carriers often hop as small polarons, while in our tests the electrons' masses of 12 semiconductors were 8% off HSE06's."}, "notes": ["A carrier's mass is the harmonic mean over directions.", "The distance to the next band is the least at one k-point, among the states within 0.1 eV of the edge.", "A density-of-states mass gives the effective density of states at 300 K, and can lie under the conductivity mass where a band isn't parabolic.", "Values are capped at 50 mₑ. A heavier mass is only rough, and the interpolation's noise can make it far too light.", "Coordinates of k are in the reciprocal axes of the conventional cell.", "The remaining notes are on the crystal's structure and ground state.", "The gap in r²SCAN is typically 20 to 30% too narrow, by our tests."], "values": {"electron_mass_mₑ": 1.0, "electron_masses_by_direction_mₑ": {"along b": 0.98, "at 2° from the normal to the bc plane": 1.0, "at 2° from c": 1.2}, "electron_density_of_states_mass_mₑ": 0.99, "effective_density_of_conduction_states_at_300_K_per_cm3": 2.5e+19, "conduction_bottom_at": "Γ", "distance_to_the_next_conduction_band_eV": 0.36, "hole_mass_mₑ": "over 50", "hole_masses_by_direction_mₑ": {"along c": 36, "along b": "over 50", "normal to the bc plane": "over 50"}, "hole_density_of_states_mass_mₑ": 30, "effective_density_of_valence_states_at_300_K_per_cm3": 4.1e+21, "valence_top_at": "zone-boundary point k = (0.5, 0.5, 0)", "distance_to_the_next_valence_band_eV": 0.0}, "structure": {"cell": {"a": 18.689, "b": 6.672, "c": 10.008, "beta": 106.39}, "sites": [["Li", "4a", 0, 0, 0], ["Li", "4c", 0.25, 0.25, 0], ["S", "4e", 0, 0.6349, 0.25], ["S", "8f", 0.122, 0.3763, 0.3917], ["S", "8f", 0.1595, 0.0538, 0.2228], ["O", "8f", 0.0171, 0.2647, 0.8798], ["O", "8f", 0.0665, 0.4868, 0.2479], ["O", "8f", 0.0769, 0.2344, 0.4359], ["O", "8f", 0.0814, 0.0733, 0.1545], ["O", "8f", 0.1592, 0.4694, 0.9828], ["O", "8f", 0.1768, 0.284, 0.3226], ["O", "8f", 0.1796, 0.0942, 0.8303], ["O", "8f", 0.2099, 0.0872, 0.1412]], "relaxed_in": "r²SCAN", "starting_structure": "a calculated one from the Materials Cloud three-dimensional crystals database, as copied in the data set Massive Atomic Diversity"}, "ground_state": {"method": "r²SCAN", "program": "dft", "energy_above_hull_meV_per_atom": 0, "magnetic_order": "none"}, "notes_on_the_results": {"notes": ["Holes, whose edge lies at the zone-boundary point k = (0.5, 0.5, 0): 36.1 mₑ along c, 230 along b and 530 normal to the bc plane, with a harmonic mean of 89. Their density-of-states mass, with all bands and valleys, is 30.0 mₑ. At the edge's own wavevector, the next band lies 0.01 eV lower. Among the states within 0.1 eV of the edge, that vertical distance falls to zero."]}, "run_times": {"this_property": ["r²SCAN single point with band energies, 6 runs (46 atoms, 16 k-points): from 7 s (bands at 1 k-point) to 90 s (bands at 320 k-points) on 16 vCPUs (AMD EPYC), summing to 4.3 min.", "BoltzTraP2, band interpolation and Boltzmann transport (46 atoms, 6 bands, 222 irreducible k-points): 5 s on 4 vCPUs (AMD EPYC).", "Together these used 70 vCPU-minutes."]}}